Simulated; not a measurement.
{"formula": "BaNd2S4", "space_group": "Pnma", "property": "effective masses", "method": {"name": "r²SCAN+rVV10 without spin–orbit coupling or phonons, as the bare bands' conductivity masses, averaged over each edge's carriers at 300 K", "program": "Our DFT code and BoltzTraP2 26.3.1", "known_error": "We have no test with 4f electrons in the core, and in our tests against HSE06 with spin–orbit coupling, r²SCAN's mean masses were 8% off for the electrons of 12 semiconductors and 13% off for the holes of nine, which were mostly too light."}, "notes": ["A carrier's mass is the harmonic mean over directions.", "The distance to the next band is the least at one k-point, among the states within 0.1 eV of the edge.", "Real 4f levels, which are left out, can lie within the gap, and then take the place of a band edge.", "The remaining notes are on the crystal's structure and ground state.", "Nd is calculated as trivalent, with its 4f electrons held in the core, so their moment and levels are left out. Its PAW file is pslibrary's, regenerated with an added f projector that was set by agreement with VASP.", "The gap in r²SCAN+rVV10 is typically 20 to 30% too narrow, by our tests."], "caution": "The crystal's structure or ground state is in some doubt; see the notes after the results.", "values": {"electron_mass_mₑ": 0.58, "electron_masses_by_direction_mₑ": {"along b": 0.45, "along c": 0.58, "along a": 0.85}, "electron_density_of_states_mass_mₑ": 0.59, "effective_density_of_conduction_states_at_300_K_per_cm3": 1.1e+19, "conduction_bottom_at": "Γ", "distance_to_the_next_conduction_band_eV": 0.28, "hole_mass_mₑ": 1.1, "hole_masses_by_direction_mₑ": {"along a": 0.59, "along b": 1.6, "along c": 2.0}, "hole_density_of_states_mass_mₑ": 1.2, "effective_density_of_valence_states_at_300_K_per_cm3": 3.2e+19, "valence_top_at": "Γ", "distance_to_the_next_valence_band_eV": 0.0}, "structure": {"cell": {"a": 11.938, "b": 4.215, "c": 14.871}, "sites": [["Ba", "4c", 0.2596, 0.25, 0.1575], ["Nd", "4c", 0.0646, 0.25, 0.8911], ["Nd", "4c", 0.0999, 0.25, 0.3997], ["S", "4c", 0.0633, 0.25, 0.5849], ["S", "4c", 0.2776, 0.25, 0.817], ["S", "4c", 0.3544, 0.25, 0.5112], ["S", "4c", 0.4994, 0.25, 0.281]], "relaxed_in": "r²SCAN+rVV10", "starting_structure": "a calculated one from the Materials Project"}, "ground_state": {"method": "r²SCAN+rVV10", "program": "our DFT code", "energy_above_hull_meV_per_atom": 0, "magnetic_order_without_4f_moments": "none"}, "notes_on_the_results": {"notes": ["The remaining notes are on the crystal's structure and ground state.", "Learned potentials relaxed some other structures of this formula and put them higher, and DFT didn't calculate them, so one may still be lower."]}, "run_times": {"this_property": ["Our DFT code, r²SCAN+rVV10 single point with band energies, 6 runs (28 atoms, 12 k-points): from 19 s (bands at 24 k-points) to 6.6 min (bands at 320 k-points) on 16 vCPUs (AMD EPYC), summing to 11 min.", "BoltzTraP2, band interpolation and Boltzmann transport (28 atoms, 9 bands, 340 irreducible k-points): 6 s on 4 vCPUs (AMD EPYC).", "Together these used 3.0 vCPU-hours."]}}